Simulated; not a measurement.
{"formula": "SrCaZnN2", "space_group": "I4mm", "property": "dielectric response", "method": {"name": "r²SCAN perturbation theory, at 0 K", "program": "dft", "known_error": "In our tests against measurements, in r²SCAN, electronic permittivities of main-group and closed-shell compounds were typically 4% too high (65 crystals), and static ones under 20 were 4% off (85, mostly measured at room temperature)."}, "notes": ["In our tests on crystals that have gaps under 1.5 eV and no Pb or Bi, the electronic permittivity was up to 40% off.", "The indices and the reflectance, at normal incidence, hold well below the gap and above the vibrations, and the polarisability is by Clausius and Mossotti's relation. A single permittivity is a mean over directions, and the single index and the reflectance follow from the mean electronic permittivity. The principal indices are listed lowest first, and the birefringence is their spread.", "Tensors have x along a and y in the plane of a and b, and a Born tensor is that of the atom at its site's listed position, with a row for each direction of the field. An element's sites are numbered in the structure's order.", "The listed frequencies are harmonic, at Γ and transverse, with each degenerate set given once. Stability away from Γ wasn't calculated.", "The static permittivity is for a cell that keeps its shape, so it leaves out any part from a piezoelectric strain.", "The remaining notes are on the crystal's structure and ground state.", "The gap in r²SCAN is typically 20 to 30% too narrow, by our tests."], "caution": "Some of these results are doubtful; see the notes after them.", "structure": {"cell": {"a": 3.733, "c": 12.611}, "sites": [["Sr", "2a", 0, 0, 0], ["Ca", "2a", 0, 0, 0.322], ["Zn", "2a", 0, 0, 0.658], ["N", "2a", 0, 0, 0.5134], ["N", "2a", 0, 0, 0.802]], "relaxed_in": "r²SCAN", "starting_structure": "a calculated one from the Open Quantum Materials Database"}, "values": {"static_permittivity": 18.2, "electronic_permittivity": 5.7, "ionic_permittivity": 12.5, "refractive_index": 2.39, "principal_refractive_indices": [2.234, 2.234, 2.668], "birefringence": 0.434, "reflectance_below_the_gap": 0.168, "electronic_polarisability_Å3_per_formula_unit": 12.8, "static_permittivity_tensor": [[19.9, 0, 0], [0, 19.9, 0], [0, 0, 14.7]], "electronic_permittivity_tensor": [[4.99, 0, 0], [0, 4.99, 0], [0, 0, 7.12]], "born_charges_e": [{"site": "Sr", "mean": 2.49, "tensor": [[2.4, 0, 0], [0, 2.4, 0], [0, 0, 2.67]]}, {"site": "Ca", "mean": 2.45, "tensor": [[2.36, 0, 0], [0, 2.36, 0], [0, 0, 2.65]]}, {"site": "Zn", "mean": 0.69, "tensor": [[-0.15, 0, 0], [0, -0.15, 0], [0, 0, 2.36]]}, {"site": "N1", "mean": -2.86, "tensor": [[-2.34, 0, 0], [0, -2.34, 0], [0, 0, -3.9]]}, {"site": "N2", "mean": -2.77, "tensor": [[-2.26, 0, 0], [0, -2.26, 0], [0, 0, -3.78]]}], "infrared_active_frequencies_cm-1": [123, 147, 190, 200, 243, 293, 653, 693], "permittivity_that_each_adds": [5.24, 1.36, 0.71, 0.55, 1.17, 2.62, 0.57, 0.26], "other_optical_frequencies_cm-1": [], "highest_polar_longitudinal_frequency_cm-1": 784}, "ground_state": {"method": "r²SCAN", "program": "dft", "energy_above_hull_meV_per_atom": 33, "magnetic_order": "none"}, "notes_on_the_results": {"notes": ["The k-mesh may be coarse for the vibrations. It wasn't refined further, since a small error in their forces would change the static permittivity by under 4%.", "The least direct gap is only 1.20 eV in r²SCAN, whose gaps are usually too narrow, so the electronic permittivity and the figures that grow with it may be too large. In our tests r²SCAN's ε∞ was 7% above measurement in GaAs, but 29% in Cu₂O, whose band edge has d states.", "Of the 12.5 that the ions add to the mean permittivity, 5.24 comes from the vibration at 123 cm⁻¹ (kinetic energy 34% Zn, 33% N and 30% Sr), 2.62 from that at 293 cm⁻¹ (90% N) and 1.36 from that at 147 cm⁻¹ (78% Ca and 17% Sr). The polar vibrations' mean frequency, weighted by what each adds and taken over inverse squares, is 158 cm⁻¹.", "The lowest optical vibration's kinetic energy is 34% Zn, 33% N and 30% Sr, and the highest one's 91% N."]}, "run_times": {"this_property": ["r²SCAN DFPT Γ-point phonons, permittivity and Born charges with their ground state (5 atoms, 243 k-points, further k-points of its own for the field's response): 15 s on 16 vCPUs (Intel Xeon)."]}}